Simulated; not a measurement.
{"formula": "P4S6", "space_group": "P2_1/m", "property": "spin–orbit splittings at the band edges", "method": {"name": "r²SCAN with spin–orbit coupling", "program": "dft", "known_error": "In our tests on 11 semiconductors with no atom heavier than tellurium, r²SCAN's split-off energies were typically 5% under the measured ones (in Carrier and Wei, arXiv:cond-mat/0403409), while its gaps are usually too narrow, and its spin splittings have had only one test against measurement (Sakano et al., arXiv:1205.3005)."}, "notes": ["The bands, and so the gap, were made self-consistent with spin–orbit coupling, with no atom moved.", "The crystal has an inversion, which with time reversal keeps every level twofold, so no band's spins are split.", "Coordinates of k are in the reciprocal axes of the conventional cell.", "The remaining notes are on the crystal's structure and ground state.", "In a crystal of molecules, the gap in r²SCAN+rVV10 was typically 35 to 45% narrower than by G₀W₀ in our tests."], "structure": {"cell": {"a": 6.621, "b": 10.584, "c": 6.728, "beta": 90.53}, "sites": [["P", "2e", 0.1826, 0.25, 0.391], ["P", "2e", 0.7089, 0.25, 0.5216], ["P", "4f", 0.2516, 0.6112, 0.7321], ["S", "2e", 0.6465, 0.25, 0.0602], ["S", "2e", 0.9908, 0.25, 0.6498], ["S", "4f", 0.0653, 0.0893, 0.2408], ["S", "4f", 0.3958, 0.0469, 0.7488]], "relaxed_in": "r²SCAN+rVV10", "starting_structure": "a calculated one from the Materials Project"}, "values": {"r²SCAN_gap_without_the_coupling_eV": 2.26, "r²SCAN_gap_with_the_coupling_eV": 2.25, "valence_top_at": "near k = (0, 0.33, 0)", "conduction_bottom_at": "near k = (0.26, 0.01, 0.01)", "valence_spin_splitting_meV": 0, "valence_spin_splitting_coefficient_α_eV_Å": 0, "conduction_spin_splitting_meV": 0, "conduction_spin_splitting_coefficient_α_eV_Å": 0}, "ground_state": {"method": "r²SCAN+rVV10", "program": "dft", "energy_above_hull_meV_per_atom": 15, "magnetic_order": "none"}, "notes_on_the_results": {"notes": ["Without the coupling, neither edge is a threefold level that lies clear of the other bands, so no split-off energy is given.", "The remaining notes are on the crystal's structure and ground state.", "Another structure of this formula, one from the Materials Project in space group P2_1/c, made of separate P₄S₆ molecules whose atoms are bonded differently, lies 5 meV per atom below the crystal."]}, "run_times": {"this_property": ["r²SCAN single point (20 atoms, 24 k-points): 9 s on 4 vCPUs (AMD EPYC).", "r²SCAN single point (20 atoms, 90 k-points): 9 s on 16 vCPUs (AMD EPYC).", "r²SCAN single point with band energies, 3 runs (20 atoms, 24 k-points): from 7 s (bands at 15 k-points) to 14 s (bands at 77 k-points) on 16 vCPUs (AMD EPYC), summing to 29 s.", "r²SCAN+SOC single point with band energies (20 atoms, 24 k-points, with a search for the band edges over many further k-points): 21 s on 16 vCPUs (AMD EPYC).", "Together these used 16 vCPU-minutes."]}}